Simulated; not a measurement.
{"formula": "LaYAu4", "space_group": "P4/mmm", "property": "Mössbauer parameters", "of": {"nucleus": "197Au"}, "method": {"name": "r²SCAN", "program": "dft", "known_error": "Those of linear gold(I) were 11 to 38% too small, and those of square-planar gold(III) up to 1.9 mm/s off, most of all where the measured one is near zero."}, "notes": ["Spin–orbit coupling is left out, which can move the gradients at and beside Au. In our tests it moved some heavy elements' by next to nothing, and Bi's in Bi₂Se₃ by over half.", "The line was fitted to shifts from −1.47 to +2.45 mm/s, so one outside that range may be further off."], "structure": {"cell": {"a": 3.808, "c": 9.255}, "sites": [["La", "1a", 0, 0, 0], ["Y", "1d", 0.5, 0.5, 0.5], ["Au", "2g", 0, 0, 0.3417], ["Au", "2h", 0.5, 0.5, 0.1775]], "relaxed_in": "r²SCAN", "starting_structure": "a calculated one from the Alexandria database"}, "values": {"sites": {"Au1": {"isomer_shift_mm_per_s": null, "quadrupole_splitting_mm_per_s": -0.84, "Vzz_1e21_V_per_m2": -7.91, "asymmetry": 0, "Vzz_axis": "along c (along its bonds to Au and La)"}, "Au2": {"isomer_shift_mm_per_s": null, "quadrupole_splitting_mm_per_s": -0.71, "Vzz_1e21_V_per_m2": -6.74, "asymmetry": 0, "Vzz_axis": "along c (along its bonds to Au and Y)"}}}, "ground_state": {"method": "r²SCAN", "program": "dft", "energy_above_hull_meV_per_atom": 44, "magnetic_order": "none"}, "notes_on_the_results": {"notes": ["The parameters are for atoms at rest. Velocities are for the γ ray of 77.3 keV. The splitting has the sign of eQVzz, for the ground level's tabulated quadrupole moment Q of +547 mb (Stone, IAEA, INDC(NDS)-0833, 2021). A site's number counts its element's sites in the structure's order.", "At Au1 the isomer shift comes out as +4.88 mm/s.", "At Au2 the isomer shift comes out as +5.89 mm/s.", "By Löwdin's projections in the DFT code, Au1's d orbitals hold 9.65 electrons, and dxy + dx²−y² − (dxz + dyz)/2 − dz² is +0.02, with z along the axis of Vzz; Au2's d orbitals hold 9.63 electrons, and dxy + dx²−y² − (dxz + dyz)/2 − dz² is +0.02, with z along the axis of Vzz. These counts move charge from anions to cations, so they compare only between sites with like neighbours, and to about 0.03 electron. A positive imbalance makes Vzz more positive, but uneven p orbitals, which aren't counted, often outweigh it.", "The isomer shift is against a source in Pt, from the density at the nucleus by a straight line that is fitted to the measured shifts of 12 sites. It misses those by nearly a fifth of their range, so the shift isn't given as a value."]}, "run_times": {"this_property": ["r²SCAN single point with electric field gradients (6 atoms, 2,904 k-points): 1.7 min on 4 vCPUs (Intel Xeon).", "r²SCAN single point with electric field gradients on a coarser k-mesh as a check (6 atoms, 1,440 k-points): 16 s on 4 vCPUs (Intel Xeon).", "r²SCAN single point (6 atoms, 648 k-points): 19 s on 4 vCPUs (AMD EPYC).", "Together these used 9.0 vCPU-minutes."]}}